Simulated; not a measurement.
{"formula": "CoNb3Te6", "space_group": "P6_322", "property": "relaxed structure and formation energy", "method": {"name": "r²SCAN", "program": "dft", "known_error": "On magnetic metals in our tests, it missed measured formation enthalpies by 0.08 eV per atom and volumes by 2% on average. Its competing phases and elements may have used any of our builds. Put on one zero, their energies agreed within 0.13 meV per atom in nine of ten, but about one magnetic run in fifty ended in another state."}, "notes": ["A learned potential took the relaxation's first steps, and DFT finished it. No distortion of lower symmetry was looked for, except any that an order of spins or orbitals brings, so the crystal may be unstable against one.", "The values with spin–orbit coupling rest on a further run, with no atom moved and the spins started along c. All the others leave it out.", "The hull is built from a list of measured and predicted phases of these elements, in the same method. Most of those were relaxed by a learned potential and then loosely by DFT, which in a few left the potential's cell as it was.", "In our tests the cohesive energies of 22 transition metals missed by 0.4 eV per atom on average, and a compound carries its elements' errors in proportion.", "The states at the Fermi level are averaged over about 0.1 eV.", "A label such as Nb1 counts that element's sites, in the structure's order.", "Our list of phases has no other structure of this formula, so none was compared.", "A non-collinear magnetic order, of which none was calculated, may be lower.", "r²SCAN can give a metal moments that are too large, or that the real one lacks, and can choose the wrong order."], "values": {"formation_energy_eV_per_atom": -0.45, "energy_above_hull_meV_per_atom": 62, "cohesive_energy_eV_per_atom": 4.21, "band_gap_eV": 0.0, "states_at_fermi_level_per_eV_per_atom": 0.45, "unenhanced_sommerfeld_coefficient_mJ_per_K2_per_mol_of_atoms": 1.06, "density_g_per_cm3": 7.45, "volume_Å3_per_atom": 24.58, "magnetic_order": "antiferromagnetic", "kind_of_order_is_decided_in_this_method": true, "net_moment_μB_per_formula_unit": 0.0, "formation_energy_with_spin_orbit_eV_per_atom": -0.443, "band_gap_with_spin_orbit_eV": 0.0, "states_at_fermi_level_with_spin_orbit_per_eV_per_atom": 0.45, "dimensions_of_bonding": 3, "is_polar": false, "nearest_neighbours_Å": {"Co–Te": 2.7, "Nb–Te": 2.8}, "neighbours": {"Co": "6 Te at 2.70 Å [CoTe₆ octahedron]", "Nb1": "6 Te at 2.80 Å [NbTe₆ trigonal prism]", "Nb2": "6 Te at 2.81 Å [NbTe₆ trigonal prism]", "Te": "1 Co at 2.70 Å and 3 Nb (1 at 2.80 and 2 at 2.81 Å)"}, "shortest_distances_of_other_pairs_Å": {"Co–Nb": 3.31, "Nb–Nb": 3.76}, "lowest_mixture_of_other_formulas": [{"formula": "NbTe2", "space_group": "P6_3/mmc", "share_of_atoms": 0.6, "formation_energy_eV_per_atom": -0.546, "structure_is_by_analogy": true}, {"formula": "CoNbTe2", "space_group": "P3m1", "share_of_atoms": 0.4, "formation_energy_eV_per_atom": -0.461, "structure_is_by_analogy": true}], "energy_above_that_mixture_meV_per_atom": 62}, "structure": {"cell": {"a": 6.517, "c": 13.366}, "sites": [["Co", "2c", "1/3", "2/3", 0.25], ["Nb", "2a", 0, 0, 0], ["Nb", "4f", "1/3", "2/3", 0.0023], ["Te", "12i", 0.0053, 0.3341, 0.6328]], "relaxed_in": "r²SCAN", "before_relaxation": {"source": "a guess, made by putting other elements into another crystal's structure, and relaxing or resizing it with learned potentials", "space_group": "P6_322", "cell": {"a": 6.508, "c": 13.419}, "sites": [["Co", "2c", "1/3", "2/3", 0.25], ["Nb", "2a", 0, 0, 0], ["Nb", "4f", "1/3", "2/3", 0.0021], ["Te", "12i", 0.007, 0.3346, 0.6333]]}}, "notes_on_the_results": {"notes": ["Through its 6 Te, Co shares faces with 2 Nb, and corners with 12 Nb. Through its 6 Te, Nb1 shares edges with 6 Nb, and corners with 6 Co. Through its 6 Te, Nb2 shares a face with 1 Co, edges with 6 Nb, and corners with 3 Co.", "The formation energy is relative to ferromagnetic fcc Co (lower in r²SCAN than its usual form), bcc Nb and trigonal Te.", "The NbTe₂ in the mixture lies 8 meV per atom below a measured form, which is in space group C2/m (COD 2310357).", "The relaxed crystal is itself among the listed phases, one built by analogy with a form of CoNb₃S₆."]}, "run_times": {"relaxation_and_ground_state": ["The learned potential PET-OMat, first guess at the structure, which DFT may not use (20 atoms): 11 s on 4 vCPUs (Intel Xeon).", "r²SCAN single point, 3 runs (20 atoms): from 40 s (108 k-points, light settings) to 64 s (75 k-points, spin-polarised, light settings) on 4 vCPUs (Intel Xeon), summing to 2.6 min.", "r²SCAN single point, 11 runs (spin-polarised): from 20 s (20 atoms, 108 k-points, light settings) to 3.8 min (40 atoms, 108 k-points) on 16 vCPUs, summing to 14 min.", "r²SCAN relaxation (20 atoms, 108 k-points, spin-polarised, 6 steps): 94 s on 16 vCPUs (Intel Xeon).", "r²SCAN single point with band energies (40 atoms, 108 k-points, bands at 68 k-points, spin-polarised): 4.3 min on 16 vCPUs (Intel Xeon).", "r²SCAN single point with density of states (40 atoms, 45 k-points, 360-point k-mesh for the density of states, spin-polarised): 3.9 min on 16 vCPUs (Intel Xeon).", "r²SCAN+SOC single point with density of states (40 atoms, 45 k-points, 360-point k-mesh for the density of states): 14 min on 16 vCPUs (Intel Xeon).", "Together these used 10 vCPU-hours."]}}